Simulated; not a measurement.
{"series": "Thermal ALD on Ni(111) from NiCl2", "what_changes": "the co-reactant", "about": "These values are gathered from the members' own records, and the series may have further members that aren't given here. A pair of members is compared in the methods that have both. The methods disagree on it if two put it in opposite orders, each by more than any stated margin, and it's otherwise too close to tell if one is within that margin. Signs are counted likewise. A percentage is null where the mean size is within the margin. Agreement between methods doesn't show that they're right.", "quantities": [{"quantity": "the lowest temperature at which the film grows, limited or not, in K", "methods_and_checks": ["Our own mean-field simulations of thermal ALD on one face of the film, every 25 °C from 50 to 650 °C, with rate constants from plane-wave DFT: rev-vdW-DF2's structures and vibrations, and each functional's single points. The model has only the film's own surface and buries free carbon only where a quantity says so, so it can miss the decomposition that ends a real window. It assumes that by-products never return, so that an uphill cycle can run, that a dose of Si or B limits itself, and that just one layer of a compound film can react in a cycle, and mixes freely. It also assumes that H and a co-reactant's own species don't crowd the precursor's, though in DFT's layers they do. Many windows rest on that, so a note gives rev-vdW-DF2's value with shared crowding where it differs. Each cycle has its own list of steps, whose choice can change a carbon-bearing precursor's growth hundreds of times, and decide whether there is any. A full layer can jam, since a step's products need their whole size in it, which can give a false lack of growth. Growth counts as the film's where it's near its composition, the precursor doesn't go on depositing with its residues, and no one foreign solid stays favoured, with over one atom a nm² of its foreign elements on the face, through all the doses (in unlimited growth, the precursor's) of the last cycle, or of most of the last ones where they swing. One usually is after some dose, so a real film may be impure. Growth doesn't count as self-limited where a longer dose of the precursor, or of a co-reactant with Al or Zn, was found to raise the deposit steeply, to several layers. All four functionals put every checked deposition from a halide, a carbonyl or RuO4 too far uphill, by about half of its enthalpy's mean size, so a lack of growth, or etching, may be false even where they agree. This model missed our pass mark against published processes (70% of each outcome right, and temperatures within 50 K, better than guessing their median and 75% in order). So did an earlier version, whose cases guided its changes. It ran at its own doses, on flat faces, and is fitted to no case, but wasn't built blind to any. Growth counted, self-limited or not, at any temperature that the paper tried, unless one foreign solid stayed favoured. The figures are rev-vdW-DF2's. Its new cases are too few for a pass. Of 6 processes that grew the metal, it grew it in 3, but all of those are just old cases with one more dose. In 6 that grew an oxide or a nitride, it grew no metal, but nothing else either. For 7 precursors, its temperatures of decomposition were a mean 219 K from the published ones (42% of the absolute temperature; +162 K with its sign), or 120 K (23%; +40 K) if their carbon can become graphite, against 85 K for guessing their median. Many of the published ones are only upper bounds, and one is disputed. On the old cases, which are no test of the changes, it grew the metal in 19 of the 24 that did (RPBE in 4, and rev-vdW-DF2 in 2 if every adsorbate crowds every other), and wrongly in 3 of the 11 that didn't. It was off by 78 K (16%; +58 K) in 18 lowest reported temperatures of growth, against 47 K for guessing, and by 267 K (50%; +255 K) in 8 of decomposition, or 126 K (24%; +37 K) with graphite, against 86 K. Temperatures outside 50 to 650 °C count as those ends, and without graphite 9 of the 15 precursors didn't decompose below 650 °C. Most of the processes that grew the metal burn the ligands of Ru, Rh or Ir, and none confirms the model's growth from a chloride, or of a silicide or an aluminide. The model also missed our pass mark on published processes for Co, Cu, Ni, Pt, W and four nitrides, with no silicide or aluminide among them. They were listed beforehand, but the model was then changed after runs on closely related cycles, and a few weren't calculated. In rev-vdW-DF2 it grew the metal in 13 of 15 that did (7 if every adsorbate crowds every other, and 4 in RPBE), though two of those were only a Cu precursor's own decomposition. The count stayed at 13 until more of nitrogen's steps were added, which made it 14, but that came after these results had been seen, so the gain is no test. It grew the metal in just 2 of 12 more that had been set aside as poorer tests. It grew a conducting nitride in 2 of 10 that did, and only from 450 °C. Of 28 that gave an oxide, another nitride or nothing, it wrongly grew the conductor in 11 (4 with that crowding), and nothing in 14. With O₂ or O₃ as the only co-reactant, all 12 processes of Co, Cu, Ni and W really gave oxides, but it gave the metal in 7. It was off by a mean 122 K (23% of the absolute temperature; +89 K with its sign) in 11 lowest reported temperatures of growth, most of all on the nitrides, against 79 K for guessing their median. In 11 temperatures of decomposition, many only bounds and none on Cu or Ni, it was off by 264 K (51%; +264 K), or 135 K (26%; +84 K) with graphite, against 66 K. Those figures count as 650 °C the 2 that didn't grow below that, and the 7 that didn't decompose (1 with graphite)."], "members": [{"member": "(CH3)2NNH2", "note": "None up to 923 K in r²SCAN+rVV10. The cycles already deposit from 698 K in r²SCAN+rVV10 (solid C), and only the favouring of that solid keeps this from counting. How much of it would form wasn't calculated. For this halide the functionals may err downhill. rev-vdW-DF2's enthalpy of NiCl2(g) → Ni(s) + Cl2(g) at 25 °C is 0.29 eV, 63% under CCSD(T)'s 0.78 (which uses the metal's measured sublimation), and optB88-vdW's is near it. So their growth, above all by the precursor alone, may be false or begin too cold. The model doesn't let it, so any growth there may be false.", "rev-vdW-DF2": 598.0, "optB88-vdW": 598.0, "RPBE": 723.0}, {"member": "(CH3)3CNH2", "note": "None up to 923 K in r²SCAN+rVV10 and RPBE. The cycles already deposit from 923 K in RPBE (solid C), and only the favouring of that solid keeps this from counting. How much of it would form wasn't calculated. For this halide the functionals may err downhill. rev-vdW-DF2's enthalpy of NiCl2(g) → Ni(s) + Cl2(g) at 25 °C is 0.29 eV, 63% under CCSD(T)'s 0.78 (which uses the metal's measured sublimation), and optB88-vdW's is near it. So their growth, above all by the precursor alone, may be false or begin too cold. The model doesn't let it, so any growth there may be false. ", "rev-vdW-DF2": 598.0, "optB88-vdW": 623.0}, {"member": "Al(CH3)3", "note": "None up to 923 K in optB88-vdW and RPBE. With shared crowding, 473 K. The cycles already deposit from 373 K in rev-vdW-DF2 (solid C), 323 K in r²SCAN+rVV10 (solid C), 323 K in optB88-vdW (solid C) and 323 K in RPBE (solid C), and only the favouring of that solid keeps this from counting. How much of it would form wasn't calculated. At 175 °C rev-vdW-DF2 favours solid C after Al(CH3)3, by 1.19 eV an atom. The model keeps such atoms on top, for another dose to remove, so a real film may be less pure, or that solid. For this halide the functionals may err downhill. rev-vdW-DF2's enthalpy of NiCl2(g) → Ni(s) + Cl2(g) at 25 °C is 0.29 eV, 63% under CCSD(T)'s 0.78 (which uses the metal's measured sublimation), and optB88-vdW's is near it. So their growth, above all by the precursor alone, may be false or begin too cold. That rate is an upper bound, and the pressure can be several powers of ten off, so any etching, onset or end of growth there is unsure. The model doesn't let it, so any growth there may be false. It may be saturated, since one layer of Al can reduce about 70 of a monohalide. Such swings need the model's uniform layer, and may not be real.", "rev-vdW-DF2": 448.0, "r²SCAN+rVV10": 448.0}, {"member": "AlH3(N(CH3)3)", "note": "None up to 923 K in rev-vdW-DF2, r²SCAN+rVV10 and optB88-vdW. With shared crowding, 523 K. The cycles already deposit from 323 K in rev-vdW-DF2 (solid AlN), 323 K in r²SCAN+rVV10 (solid AlCl3) and 323 K in RPBE (solid Ni3Al), and only the favouring of that solid keeps this from counting. How much of it would form wasn't calculated. For this halide the functionals may err downhill. rev-vdW-DF2's enthalpy of NiCl2(g) → Ni(s) + Cl2(g) at 25 °C is 0.29 eV, 63% under CCSD(T)'s 0.78 (which uses the metal's measured sublimation), and optB88-vdW's is near it. So their growth, above all by the precursor alone, may be false or begin too cold. That rate is an upper bound, and the pressure can be several powers of ten off, so any etching, onset or end of growth there is unsure. The model doesn't let it, so any growth there may be false. Such swings need the model's uniform layer, and may not be real.", "RPBE": 348.0}, {"member": "B2H6", "note": "Perhaps lower in rev-vdW-DF2 and optB88-vdW. With shared crowding, 423 K. The cycles already deposit from 323 K in r²SCAN+rVV10 (solid Ni2B) and 323 K in RPBE (solid Ni2B), and only the favouring of that solid keeps this from counting. How much of it would form wasn't calculated. At 50 °C rev-vdW-DF2 favours solid B after B2H6, by 0.73 eV an atom. The model keeps such atoms on top, for another dose to remove, so a real film may be less pure, or that solid. For this halide the functionals may err downhill. rev-vdW-DF2's enthalpy of NiCl2(g) → Ni(s) + Cl2(g) at 25 °C is 0.29 eV, 63% under CCSD(T)'s 0.78 (which uses the metal's measured sublimation), and optB88-vdW's is near it. So their growth, above all by the precursor alone, may be false or begin too cold. The model doesn't let it, so any growth there may be false. It may be saturated, since one layer of Si or B can reduce about 40. Near or below the simulated amounts of B*, DFT's layers rebuild the face or react, so their saturation is unsure, and a real face may go on reacting.", "rev-vdW-DF2": 323.0, "r²SCAN+rVV10": 598.0, "optB88-vdW": 323.0, "RPBE": 373.0}, {"member": "CH3CH(CH3)OH", "note": "For this halide the functionals may err downhill. rev-vdW-DF2's enthalpy of NiCl2(g) → Ni(s) + Cl2(g) at 25 °C is 0.29 eV, 63% under CCSD(T)'s 0.78 (which uses the metal's measured sublimation), and optB88-vdW's is near it. So their growth, above all by the precursor alone, may be false or begin too cold. With no Hubbard U, rev-vdW-DF2 forms NiO from its elements with a static energy of -1.50 eV, 40% less in size than r²SCAN+rVV10's -2.51, so it may miss an oxide. The model doesn't let it, so any growth there may be false.", "rev-vdW-DF2": 598.0, "r²SCAN+rVV10": 748.0, "optB88-vdW": 623.0, "RPBE": 923.0}, {"member": "CH3CH2I and then H2", "note": "Perhaps lower in RPBE. The model keeps such atoms on top, for another dose to remove, so a real film may be less pure, or that solid. For this halide the functionals may err downhill. rev-vdW-DF2's enthalpy of NiCl2(g) → Ni(s) + Cl2(g) at 25 °C is 0.29 eV, 63% under CCSD(T)'s 0.78 (which uses the metal's measured sublimation), and optB88-vdW's is near it. So their growth, above all by the precursor alone, may be false or begin too cold. The model doesn't let it, so any growth there may be false.", "rev-vdW-DF2": 423.0, "r²SCAN+rVV10": 473.0, "optB88-vdW": 398.0, "RPBE": 323.0}, {"member": "CH3CH2OH", "note": "For this halide the functionals may err downhill. rev-vdW-DF2's enthalpy of NiCl2(g) → Ni(s) + Cl2(g) at 25 °C is 0.29 eV, 63% under CCSD(T)'s 0.78 (which uses the metal's measured sublimation), and optB88-vdW's is near it. So their growth, above all by the precursor alone, may be false or begin too cold. With no Hubbard U, rev-vdW-DF2 forms NiO from its elements with a static energy of -1.50 eV, 40% less in size than r²SCAN+rVV10's -2.51, so it may miss an oxide. The model doesn't let it, so any growth there may be false.", "rev-vdW-DF2": 598.0, "r²SCAN+rVV10": 748.0, "optB88-vdW": 623.0, "RPBE": 923.0}, {"member": "CH3OH", "note": "For this halide the functionals may err downhill. rev-vdW-DF2's enthalpy of NiCl2(g) → Ni(s) + Cl2(g) at 25 °C is 0.29 eV, 63% under CCSD(T)'s 0.78 (which uses the metal's measured sublimation), and optB88-vdW's is near it. So their growth, above all by the precursor alone, may be false or begin too cold. With no Hubbard U, rev-vdW-DF2 forms NiO from its elements with a static energy of -1.50 eV, 40% less in size than r²SCAN+rVV10's -2.51, so it may miss an oxide. The model doesn't let it, so any growth there may be false.", "rev-vdW-DF2": 598.0, "r²SCAN+rVV10": 723.0, "optB88-vdW": 623.0, "RPBE": 923.0}, {"member": "H2", "note": "Perhaps lower in RPBE. The model keeps such atoms on top, for another dose to remove, so a real film may be less pure, or that solid. For this halide the functionals may err downhill. rev-vdW-DF2's enthalpy of NiCl2(g) → Ni(s) + Cl2(g) at 25 °C is 0.29 eV, 63% under CCSD(T)'s 0.78 (which uses the metal's measured sublimation), and optB88-vdW's is near it. So their growth, above all by the precursor alone, may be false or begin too cold. The model doesn't let it, so any growth there may be false.", "rev-vdW-DF2": 423.0, "r²SCAN+rVV10": 473.0, "optB88-vdW": 423.0, "RPBE": 323.0}, {"member": "H2O", "note": "None up to 923 K in r²SCAN+rVV10. The cycles already deposit from 648 K in rev-vdW-DF2 (solid NiO), 673 K in r²SCAN+rVV10 (solid NiO) and 673 K in optB88-vdW (solid NiO), and only the favouring of that solid keeps this from counting. How much of it would form wasn't calculated. For this halide the functionals may err downhill. rev-vdW-DF2's enthalpy of NiCl2(g) → Ni(s) + Cl2(g) at 25 °C is 0.29 eV, 63% under CCSD(T)'s 0.78 (which uses the metal's measured sublimation), and optB88-vdW's is near it. So their growth, above all by the precursor alone, may be false or begin too cold. With no Hubbard U, rev-vdW-DF2 forms NiO from its elements with a static energy of -1.50 eV, 40% less in size than r²SCAN+rVV10's -2.51, so it may miss an oxide. The model doesn't let it, so any growth there may be false.", "rev-vdW-DF2": 798.0, "optB88-vdW": 898.0, "RPBE": 923.0}, {"member": "HCHO", "note": "With shared crowding, 548 K. The cycles already deposit from 548 K in r²SCAN+rVV10 (solid NiCl2), and only the favouring of that solid keeps this from counting. How much of it would form wasn't calculated. The model keeps such atoms on top, for another dose to remove, so a real film may be less pure, or that solid. For this halide the functionals may err downhill. rev-vdW-DF2's enthalpy of NiCl2(g) → Ni(s) + Cl2(g) at 25 °C is 0.29 eV, 63% under CCSD(T)'s 0.78 (which uses the metal's measured sublimation), and optB88-vdW's is near it. So their growth, above all by the precursor alone, may be false or begin too cold. With no Hubbard U, rev-vdW-DF2 forms NiO from its elements with a static energy of -1.50 eV, 40% less in size than r²SCAN+rVV10's -2.51, so it may miss an oxide. The model doesn't let it, so any growth there may be false.", "rev-vdW-DF2": 473.0, "r²SCAN+rVV10": 573.0, "optB88-vdW": 498.0, "RPBE": 523.0}, {"member": "HCOOH", "note": "With shared crowding, 573 K. The cycles already deposit from 573 K in r²SCAN+rVV10 (solid NiCl2), and only the favouring of that solid keeps this from counting. How much of it would form wasn't calculated. The model keeps such atoms on top, for another dose to remove, so a real film may be less pure, or that solid. For this halide the functionals may err downhill. rev-vdW-DF2's enthalpy of NiCl2(g) → Ni(s) + Cl2(g) at 25 °C is 0.29 eV, 63% under CCSD(T)'s 0.78 (which uses the metal's measured sublimation), and optB88-vdW's is near it. So their growth, above all by the precursor alone, may be false or begin too cold. With no Hubbard U, rev-vdW-DF2 forms NiO from its elements with a static energy of -1.50 eV, 40% less in size than r²SCAN+rVV10's -2.51, so it may miss an oxide. The model doesn't let it, so any growth there may be false.", "rev-vdW-DF2": 498.0, "r²SCAN+rVV10": 598.0, "optB88-vdW": 498.0, "RPBE": 548.0}, {"member": "HI and then H2", "note": "Perhaps lower in RPBE. With shared crowding, 398 K. The model keeps such atoms on top, for another dose to remove, so a real film may be less pure, or that solid. For this halide the functionals may err downhill. rev-vdW-DF2's enthalpy of NiCl2(g) → Ni(s) + Cl2(g) at 25 °C is 0.29 eV, 63% under CCSD(T)'s 0.78 (which uses the metal's measured sublimation), and optB88-vdW's is near it. So their growth, above all by the precursor alone, may be false or begin too cold. The model doesn't let it, so any growth there may be false.", "rev-vdW-DF2": 423.0, "r²SCAN+rVV10": 473.0, "optB88-vdW": 398.0, "RPBE": 323.0}, {"member": "N2H4", "note": "With shared crowding, 548 K. The cycles already deposit from 498 K in rev-vdW-DF2 (solid Ni3N), 498 K in r²SCAN+rVV10 (solid Ni3N) and 498 K in optB88-vdW (solid Ni3N), and only the favouring of that solid keeps this from counting. How much of it would form wasn't calculated. The model keeps such atoms on top, for another dose to remove, so a real film may be less pure, or that solid. For this halide the functionals may err downhill. rev-vdW-DF2's enthalpy of NiCl2(g) → Ni(s) + Cl2(g) at 25 °C is 0.29 eV, 63% under CCSD(T)'s 0.78 (which uses the metal's measured sublimation), and optB88-vdW's is near it. So their growth, above all by the precursor alone, may be false or begin too cold. The model doesn't let it, so any growth there may be false. Near or below the simulated amounts of N*, DFT's layers rebuild the face or react, so their saturation is unsure, and a real face may go on reacting.", "rev-vdW-DF2": 573.0, "r²SCAN+rVV10": 523.0, "optB88-vdW": 598.0, "RPBE": 573.0}, {"member": "NH3", "note": "With shared crowding, 598 K. The cycles already deposit from 523 K in rev-vdW-DF2 (solid Ni3N), 548 K in r²SCAN+rVV10 (solid NiCl2) and 523 K in optB88-vdW (solid Ni3N), and only the favouring of that solid keeps this from counting. How much of it would form wasn't calculated. The model keeps such atoms on top, for another dose to remove, so a real film may be less pure, or that solid. For this halide the functionals may err downhill. rev-vdW-DF2's enthalpy of NiCl2(g) → Ni(s) + Cl2(g) at 25 °C is 0.29 eV, 63% under CCSD(T)'s 0.78 (which uses the metal's measured sublimation), and optB88-vdW's is near it. So their growth, above all by the precursor alone, may be false or begin too cold. The model doesn't let it, so any growth there may be false. Near or below the simulated amounts of N*, DFT's layers rebuild the face or react, so their saturation is unsure, and a real face may go on reacting.", "rev-vdW-DF2": 573.0, "r²SCAN+rVV10": 573.0, "optB88-vdW": 598.0, "RPBE": 598.0}, {"member": "NH3 and then H2", "note": "Perhaps lower in RPBE. The model keeps such atoms on top, for another dose to remove, so a real film may be less pure, or that solid. Its outcome depends on steps whose tops weren't found. For this halide the functionals may err downhill. rev-vdW-DF2's enthalpy of NiCl2(g) → Ni(s) + Cl2(g) at 25 °C is 0.29 eV, 63% under CCSD(T)'s 0.78 (which uses the metal's measured sublimation), and optB88-vdW's is near it. So their growth, above all by the precursor alone, may be false or begin too cold. The model doesn't let it, so any growth there may be false.", "rev-vdW-DF2": 423.0, "r²SCAN+rVV10": 473.0, "optB88-vdW": 398.0, "RPBE": 323.0}, {"member": "O2", "note": "None up to 923 K in r²SCAN+rVV10 and RPBE. The cycles already deposit from 648 K in rev-vdW-DF2 (solid NiO), 673 K in r²SCAN+rVV10 (solid NiO) and 673 K in optB88-vdW (solid NiO), and only the favouring of that solid keeps this from counting. How much of it would form wasn't calculated. With O2 or O3 alone, all 12 checked published processes of Co, Cu, Ni and W gave oxides, which can't grow in these cycles, so the growth of metallic Ni is probably false. For this halide the functionals may err downhill. rev-vdW-DF2's enthalpy of NiCl2(g) → Ni(s) + Cl2(g) at 25 °C is 0.29 eV, 63% under CCSD(T)'s 0.78 (which uses the metal's measured sublimation), and optB88-vdW's is near it. So their growth, above all by the precursor alone, may be false or begin too cold. With no Hubbard U, rev-vdW-DF2 forms NiO from its elements with a static energy of -1.50 eV, 40% less in size than r²SCAN+rVV10's -2.51, so it may miss an oxide. NiO leaves as fast as its vapour pressure in the model allows at 550 to 650 °C in RPBE. That rate is an upper bound, and the pressure can be several powers of ten off, so any etching, onset or end of growth there is unsure. The model doesn't let it, so any growth there may be false. Near or below the simulated amounts of O*, DFT's layers rebuild the face or react, so their saturation is unsure, and a real face may go on reacting.", "rev-vdW-DF2": 798.0, "optB88-vdW": 898.0}, {"member": "O2 and then CH3OH", "note": "None up to 923 K in r²SCAN+rVV10 and RPBE. The cycles already deposit from 648 K in rev-vdW-DF2 (solid NiO), 673 K in r²SCAN+rVV10 (solid NiO) and 673 K in optB88-vdW (solid NiO), and only the favouring of that solid keeps this from counting. How much of it would form wasn't calculated. For this halide the functionals may err downhill. rev-vdW-DF2's enthalpy of NiCl2(g) → Ni(s) + Cl2(g) at 25 °C is 0.29 eV, 63% under CCSD(T)'s 0.78 (which uses the metal's measured sublimation), and optB88-vdW's is near it. So their growth, above all by the precursor alone, may be false or begin too cold. With no Hubbard U, rev-vdW-DF2 forms NiO from its elements with a static energy of -1.50 eV, 40% less in size than r²SCAN+rVV10's -2.51, so it may miss an oxide. NiO leaves as fast as its vapour pressure in the model allows at 550 to 650 °C in RPBE. That rate is an upper bound, and the pressure can be several powers of ten off, so any etching, onset or end of growth there is unsure. The model doesn't let it, so any growth there may be false. Near or below the simulated amounts of O*, DFT's layers rebuild the face or react, so their saturation is unsure, and a real face may go on reacting.", "rev-vdW-DF2": 798.0, "optB88-vdW": 898.0}, {"member": "O2 and then H2", "note": "With shared crowding, 398 K. The cycles already deposit from 348 K in r²SCAN+rVV10 (solid NiO), and only the favouring of that solid keeps this from counting. How much of it would form wasn't calculated. The model keeps such atoms on top, for another dose to remove, so a real film may be less pure, or that solid. For this halide the functionals may err downhill. rev-vdW-DF2's enthalpy of NiCl2(g) → Ni(s) + Cl2(g) at 25 °C is 0.29 eV, 63% under CCSD(T)'s 0.78 (which uses the metal's measured sublimation), and optB88-vdW's is near it. So their growth, above all by the precursor alone, may be false or begin too cold. With no Hubbard U, rev-vdW-DF2 forms NiO from its elements with a static energy of -1.50 eV, 40% less in size than r²SCAN+rVV10's -2.51, so it may miss an oxide. NiO leaves as fast as its vapour pressure in the model allows at 550 to 650 °C in RPBE. That rate is an upper bound, and the pressure can be several powers of ten off, so any etching, onset or end of growth there is unsure. The model doesn't let it, so any growth there may be false.", "rev-vdW-DF2": 348.0, "r²SCAN+rVV10": 373.0, "optB88-vdW": 373.0, "RPBE": 373.0}, {"member": "O2 and then NH3", "note": "None up to 923 K in RPBE. With shared crowding, 773 K. The cycles already deposit from 473 K in rev-vdW-DF2 (solid Ni3N), 448 K in r²SCAN+rVV10 (solid NiO) and 473 K in optB88-vdW (solid NiO), and only the favouring of that solid keeps this from counting. How much of it would form wasn't calculated. The model keeps such atoms on top, for another dose to remove, so a real film may be less pure, or that solid. For this halide the functionals may err downhill. rev-vdW-DF2's enthalpy of NiCl2(g) → Ni(s) + Cl2(g) at 25 °C is 0.29 eV, 63% under CCSD(T)'s 0.78 (which uses the metal's measured sublimation), and optB88-vdW's is near it. So their growth, above all by the precursor alone, may be false or begin too cold. With no Hubbard U, rev-vdW-DF2 forms NiO from its elements with a static energy of -1.50 eV, 40% less in size than r²SCAN+rVV10's -2.51, so it may miss an oxide. NiO leaves as fast as its vapour pressure in the model allows at 550 to 650 °C in RPBE. That rate is an upper bound, and the pressure can be several powers of ten off, so any etching, onset or end of growth there is unsure. The model doesn't let it, so any growth there may be false. Near or below the simulated amounts of N* and O*, DFT's layers rebuild the face or react, so their saturation is unsure, and a real face may go on reacting.", "rev-vdW-DF2": 548.0, "r²SCAN+rVV10": 498.0, "optB88-vdW": 573.0}, {"member": "Si2H6", "note": "With shared crowding, 723 K. The cycles already deposit from 323 K in rev-vdW-DF2 (solid Ni2Si), 323 K in r²SCAN+rVV10 (solid Ni2Si), 323 K in optB88-vdW (solid NiSi) and 323 K in RPBE (solid Ni2Si), and only the favouring of that solid keeps this from counting. How much of it would form wasn't calculated. The model keeps such atoms on top, for another dose to remove, so a real film may be less pure, or that solid. For this halide the functionals may err downhill. rev-vdW-DF2's enthalpy of NiCl2(g) → Ni(s) + Cl2(g) at 25 °C is 0.29 eV, 63% under CCSD(T)'s 0.78 (which uses the metal's measured sublimation), and optB88-vdW's is near it. So their growth, above all by the precursor alone, may be false or begin too cold. The model doesn't let it, so any growth there may be false.", "rev-vdW-DF2": 448.0, "r²SCAN+rVV10": 498.0, "optB88-vdW": 448.0, "RPBE": 498.0}, {"member": "SiH(CH3)3", "note": "None up to 923 K in rev-vdW-DF2, r²SCAN+rVV10, optB88-vdW and RPBE. With shared crowding, 598 K. The cycles already deposit from 373 K in rev-vdW-DF2 (solid C), 398 K in r²SCAN+rVV10 (solid C), 348 K in optB88-vdW (solid C) and 398 K in RPBE (solid Ni3Si), and only the favouring of that solid keeps this from counting. How much of it would form wasn't calculated. For this halide the functionals may err downhill. rev-vdW-DF2's enthalpy of NiCl2(g) → Ni(s) + Cl2(g) at 25 °C is 0.29 eV, 63% under CCSD(T)'s 0.78 (which uses the metal's measured sublimation), and optB88-vdW's is near it. So their growth, above all by the precursor alone, may be false or begin too cold. The model doesn't let it, so any growth there may be false. Such swings need the model's uniform layer, and may not be real."}, {"member": "SiH4", "note": "With shared crowding, none. The cycles already deposit from 323 K in rev-vdW-DF2 (solid NiSi), 448 K in r²SCAN+rVV10 (solid Ni2Si), 323 K in optB88-vdW (solid NiSi) and 373 K in RPBE (solid Ni2Si), and only the favouring of that solid keeps this from counting. How much of it would form wasn't calculated. The model keeps such atoms on top, for another dose to remove, so a real film may be less pure, or that solid. For this halide the functionals may err downhill. rev-vdW-DF2's enthalpy of NiCl2(g) → Ni(s) + Cl2(g) at 25 °C is 0.29 eV, 63% under CCSD(T)'s 0.78 (which uses the metal's measured sublimation), and optB88-vdW's is near it. So their growth, above all by the precursor alone, may be false or begin too cold. The model doesn't let it, so any growth there may be false. It may be saturated, since one layer of Si or B can reduce about 40.", "rev-vdW-DF2": 448.0, "r²SCAN+rVV10": 498.0, "optB88-vdW": 448.0, "RPBE": 498.0}, {"member": "Zn(C2H5)2", "note": "None up to 923 K in r²SCAN+rVV10 and optB88-vdW. With shared crowding, 423 K. The cycles already deposit from 923 K in r²SCAN+rVV10 (solid C) and 398 K in optB88-vdW (solid C), and only the favouring of that solid keeps this from counting. How much of it would form wasn't calculated. At 175 °C rev-vdW-DF2 favours solid C after Zn(C2H5)2, by 1.04 eV an atom. The model keeps such atoms on top, for another dose to remove, so a real film may be less pure, or that solid. For this halide the functionals may err downhill. rev-vdW-DF2's enthalpy of NiCl2(g) → Ni(s) + Cl2(g) at 25 °C is 0.29 eV, 63% under CCSD(T)'s 0.78 (which uses the metal's measured sublimation), and optB88-vdW's is near it. So their growth, above all by the precursor alone, may be false or begin too cold. That rate is an upper bound, and the pressure can be several powers of ten off, so any etching, onset or end of growth there is unsure. The model doesn't let it, so any growth there may be false. It may be saturated, since one layer of Zn can reduce about 45 of a monohalide. Growth counts as self-limited at 175 to 350 °C in rev-vdW-DF2, though it's unlimited at a lower temperature. Only thresholds tell the two apart, so it may still rise in step with the dose. At 50 °C in rev-vdW-DF2 the cycles don't settle, but swing, and their mean is given. Such swings need the model's uniform layer, and may not be real.", "rev-vdW-DF2": 448.0, "RPBE": 373.0}, {"member": "chd", "note": "None up to 923 K in r²SCAN+rVV10. With shared crowding, 548 K. The cycles already deposit from 648 K in r²SCAN+rVV10 (solid C), and only the favouring of that solid keeps this from counting. How much of it would form wasn't calculated. For this halide the functionals may err downhill. rev-vdW-DF2's enthalpy of NiCl2(g) → Ni(s) + Cl2(g) at 25 °C is 0.29 eV, 63% under CCSD(T)'s 0.78 (which uses the metal's measured sublimation), and optB88-vdW's is near it. So their growth, above all by the precursor alone, may be false or begin too cold. The model doesn't let it, so any growth there may be false. Whether the film grows up to 400 °C in rev-vdW-DF2 is reversed if a metal atom can join or leave the film with one halogen, as at a kink.", "rev-vdW-DF2": 448.0, "optB88-vdW": 473.0, "RPBE": 573.0}], "agreement": {"margin": 25.0, "all methods but RPBE": {"on_each_member's_sign": {"agree": 23, "disagree": 0}, "on_each_pair's_order": {"agree": 157, "disagree": 14, "too_close_to_tell": 76}}, "all methods": {"on_each_member's_sign": {"agree": 24, "disagree": 0}, "on_each_pair's_order": {"agree": 159, "disagree": 18, "too_close_to_tell": 88}}, "optB88-vdW against rev-vdW-DF2": {"on_each_member's_sign": {"agree": 22, "disagree": 0}, "on_each_pair's_order": {"agree": 174, "disagree": 0, "too_close_to_tell": 57}, "mean_difference": 21.6, "mean_absolute_difference_as_percent_of_the_mean_size": 5.3, "mean_absolute_difference_in_changes_between_members_as_percent_of_their_mean_size": 24.6}, "r²SCAN+rVV10 against rev-vdW-DF2": {"on_each_member's_sign": {"agree": 17, "disagree": 0}, "on_each_pair's_order": {"agree": 72, "disagree": 13, "too_close_to_tell": 51}, "mean_difference": 66.2, "mean_absolute_difference_as_percent_of_the_mean_size": 16.2, "mean_absolute_difference_in_changes_between_members_as_percent_of_their_mean_size": 87.2}, "RPBE against rev-vdW-DF2": {"on_each_member's_sign": {"agree": 19, "disagree": 0}, "on_each_pair's_order": {"agree": 105, "disagree": 8, "too_close_to_tell": 58}, "mean_difference": 61.8, "mean_absolute_difference_as_percent_of_the_mean_size": 22.5, "mean_absolute_difference_in_changes_between_members_as_percent_of_their_mean_size": 125.2}}}, {"quantity": "the width of the film's window of self-limited growth up to 400 °C, in K (25 for each temperature in it)", "methods_and_checks": ["Our own mean-field simulations of thermal ALD on one face of the film, every 25 °C from 50 to 650 °C, with rate constants from plane-wave DFT: rev-vdW-DF2's structures and vibrations, and each functional's single points. The model has only the film's own surface and buries free carbon only where a quantity says so, so it can miss the decomposition that ends a real window. It assumes that by-products never return, so that an uphill cycle can run, that a dose of Si or B limits itself, and that just one layer of a compound film can react in a cycle, and mixes freely. It also assumes that H and a co-reactant's own species don't crowd the precursor's, though in DFT's layers they do. Many windows rest on that, so a note gives rev-vdW-DF2's value with shared crowding where it differs. Each cycle has its own list of steps, whose choice can change a carbon-bearing precursor's growth hundreds of times, and decide whether there is any. A full layer can jam, since a step's products need their whole size in it, which can give a false lack of growth. Growth counts as the film's where it's near its composition, the precursor doesn't go on depositing with its residues, and no one foreign solid stays favoured, with over one atom a nm² of its foreign elements on the face, through all the doses (in unlimited growth, the precursor's) of the last cycle, or of most of the last ones where they swing. One usually is after some dose, so a real film may be impure. Growth doesn't count as self-limited where a longer dose of the precursor, or of a co-reactant with Al or Zn, was found to raise the deposit steeply, to several layers. All four functionals put every checked deposition from a halide, a carbonyl or RuO4 too far uphill, by about half of its enthalpy's mean size, so a lack of growth, or etching, may be false even where they agree. This model missed our pass mark against published processes (70% of each outcome right, and temperatures within 50 K, better than guessing their median and 75% in order). So did an earlier version, whose cases guided its changes. It ran at its own doses, on flat faces, and is fitted to no case, but wasn't built blind to any. Growth counted, self-limited or not, at any temperature that the paper tried, unless one foreign solid stayed favoured. The figures are rev-vdW-DF2's. Its new cases are too few for a pass. Of 6 processes that grew the metal, it grew it in 3, but all of those are just old cases with one more dose. In 6 that grew an oxide or a nitride, it grew no metal, but nothing else either. For 7 precursors, its temperatures of decomposition were a mean 219 K from the published ones (42% of the absolute temperature; +162 K with its sign), or 120 K (23%; +40 K) if their carbon can become graphite, against 85 K for guessing their median. Many of the published ones are only upper bounds, and one is disputed. On the old cases, which are no test of the changes, it grew the metal in 19 of the 24 that did (RPBE in 4, and rev-vdW-DF2 in 2 if every adsorbate crowds every other), and wrongly in 3 of the 11 that didn't. It was off by 78 K (16%; +58 K) in 18 lowest reported temperatures of growth, against 47 K for guessing, and by 267 K (50%; +255 K) in 8 of decomposition, or 126 K (24%; +37 K) with graphite, against 86 K. Temperatures outside 50 to 650 °C count as those ends, and without graphite 9 of the 15 precursors didn't decompose below 650 °C. Most of the processes that grew the metal burn the ligands of Ru, Rh or Ir, and none confirms the model's growth from a chloride, or of a silicide or an aluminide. The model also missed our pass mark on published processes for Co, Cu, Ni, Pt, W and four nitrides, with no silicide or aluminide among them. They were listed beforehand, but the model was then changed after runs on closely related cycles, and a few weren't calculated. In rev-vdW-DF2 it grew the metal in 13 of 15 that did (7 if every adsorbate crowds every other, and 4 in RPBE), though two of those were only a Cu precursor's own decomposition. The count stayed at 13 until more of nitrogen's steps were added, which made it 14, but that came after these results had been seen, so the gain is no test. It grew the metal in just 2 of 12 more that had been set aside as poorer tests. It grew a conducting nitride in 2 of 10 that did, and only from 450 °C. Of 28 that gave an oxide, another nitride or nothing, it wrongly grew the conductor in 11 (4 with that crowding), and nothing in 14. With O₂ or O₃ as the only co-reactant, all 12 processes of Co, Cu, Ni and W really gave oxides, but it gave the metal in 7. It was off by a mean 122 K (23% of the absolute temperature; +89 K with its sign) in 11 lowest reported temperatures of growth, most of all on the nitrides, against 79 K for guessing their median. In 11 temperatures of decomposition, many only bounds and none on Cu or Ni, it was off by 264 K (51%; +264 K), or 135 K (26%; +84 K) with graphite, against 66 K. Those figures count as 650 °C the 2 that didn't grow below that, and the 7 that didn't decompose (1 with graphite)."], "members": [{"member": "(CH3)2NNH2", "note": "For this halide the functionals may err downhill. rev-vdW-DF2's enthalpy of NiCl2(g) → Ni(s) + Cl2(g) at 25 °C is 0.29 eV, 63% under CCSD(T)'s 0.78 (which uses the metal's measured sublimation), and optB88-vdW's is near it. So their growth, above all by the precursor alone, may be false or begin too cold. The model doesn't let it, so any growth there may be false.", "rev-vdW-DF2": 0.0, "r²SCAN+rVV10": 0.0, "optB88-vdW": 0.0, "RPBE": 0.0}, {"member": "(CH3)3CNH2", "note": "For this halide the functionals may err downhill. rev-vdW-DF2's enthalpy of NiCl2(g) → Ni(s) + Cl2(g) at 25 °C is 0.29 eV, 63% under CCSD(T)'s 0.78 (which uses the metal's measured sublimation), and optB88-vdW's is near it. So their growth, above all by the precursor alone, may be false or begin too cold. The model doesn't let it, so any growth there may be false. ", "rev-vdW-DF2": 0.0, "r²SCAN+rVV10": 0.0, "optB88-vdW": 0.0, "RPBE": 0.0}, {"member": "Al(CH3)3", "note": "With shared crowding, 125 K. At 175 °C rev-vdW-DF2 favours solid C after Al(CH3)3, by 1.19 eV an atom. The model keeps such atoms on top, for another dose to remove, so a real film may be less pure, or that solid. For this halide the functionals may err downhill. rev-vdW-DF2's enthalpy of NiCl2(g) → Ni(s) + Cl2(g) at 25 °C is 0.29 eV, 63% under CCSD(T)'s 0.78 (which uses the metal's measured sublimation), and optB88-vdW's is near it. So their growth, above all by the precursor alone, may be false or begin too cold. That rate is an upper bound, and the pressure can be several powers of ten off, so any etching, onset or end of growth there is unsure. The model doesn't let it, so any growth there may be false. It may be saturated, since one layer of Al can reduce about 70 of a monohalide. Such swings need the model's uniform layer, and may not be real.", "rev-vdW-DF2": 25.0, "r²SCAN+rVV10": 25.0, "optB88-vdW": 0.0, "RPBE": 0.0}, {"member": "AlH3(N(CH3)3)", "note": "With shared crowding, 175 K. For this halide the functionals may err downhill. rev-vdW-DF2's enthalpy of NiCl2(g) → Ni(s) + Cl2(g) at 25 °C is 0.29 eV, 63% under CCSD(T)'s 0.78 (which uses the metal's measured sublimation), and optB88-vdW's is near it. So their growth, above all by the precursor alone, may be false or begin too cold. That rate is an upper bound, and the pressure can be several powers of ten off, so any etching, onset or end of growth there is unsure. The model doesn't let it, so any growth there may be false. Such swings need the model's uniform layer, and may not be real.", "rev-vdW-DF2": 0.0, "r²SCAN+rVV10": 0.0, "optB88-vdW": 0.0, "RPBE": 0.0}, {"member": "B2H6", "note": "With shared crowding, 0 K. At 50 °C rev-vdW-DF2 favours solid B after B2H6, by 0.73 eV an atom. The model keeps such atoms on top, for another dose to remove, so a real film may be less pure, or that solid. For this halide the functionals may err downhill. rev-vdW-DF2's enthalpy of NiCl2(g) → Ni(s) + Cl2(g) at 25 °C is 0.29 eV, 63% under CCSD(T)'s 0.78 (which uses the metal's measured sublimation), and optB88-vdW's is near it. So their growth, above all by the precursor alone, may be false or begin too cold. The model doesn't let it, so any growth there may be false. It may be saturated, since one layer of Si or B can reduce about 40. Near or below the simulated amounts of B*, DFT's layers rebuild the face or react, so their saturation is unsure, and a real face may go on reacting.", "rev-vdW-DF2": 25.0, "r²SCAN+rVV10": 0.0, "optB88-vdW": 25.0, "RPBE": 0.0}, {"member": "CH3CH(CH3)OH", "note": "For this halide the functionals may err downhill. rev-vdW-DF2's enthalpy of NiCl2(g) → Ni(s) + Cl2(g) at 25 °C is 0.29 eV, 63% under CCSD(T)'s 0.78 (which uses the metal's measured sublimation), and optB88-vdW's is near it. So their growth, above all by the precursor alone, may be false or begin too cold. With no Hubbard U, rev-vdW-DF2 forms NiO from its elements with a static energy of -1.50 eV, 40% less in size than r²SCAN+rVV10's -2.51, so it may miss an oxide. The model doesn't let it, so any growth there may be false.", "rev-vdW-DF2": 0.0, "r²SCAN+rVV10": 0.0, "optB88-vdW": 0.0, "RPBE": 0.0}, {"member": "CH3CH2I and then H2", "note": "The model keeps such atoms on top, for another dose to remove, so a real film may be less pure, or that solid. For this halide the functionals may err downhill. rev-vdW-DF2's enthalpy of NiCl2(g) → Ni(s) + Cl2(g) at 25 °C is 0.29 eV, 63% under CCSD(T)'s 0.78 (which uses the metal's measured sublimation), and optB88-vdW's is near it. So their growth, above all by the precursor alone, may be false or begin too cold. The model doesn't let it, so any growth there may be false.", "RPBE": 375.0}, {"member": "CH3CH2OH", "note": "For this halide the functionals may err downhill. rev-vdW-DF2's enthalpy of NiCl2(g) → Ni(s) + Cl2(g) at 25 °C is 0.29 eV, 63% under CCSD(T)'s 0.78 (which uses the metal's measured sublimation), and optB88-vdW's is near it. So their growth, above all by the precursor alone, may be false or begin too cold. With no Hubbard U, rev-vdW-DF2 forms NiO from its elements with a static energy of -1.50 eV, 40% less in size than r²SCAN+rVV10's -2.51, so it may miss an oxide. The model doesn't let it, so any growth there may be false.", "rev-vdW-DF2": 0.0, "r²SCAN+rVV10": 0.0, "optB88-vdW": 0.0, "RPBE": 0.0}, {"member": "CH3OH", "note": "For this halide the functionals may err downhill. rev-vdW-DF2's enthalpy of NiCl2(g) → Ni(s) + Cl2(g) at 25 °C is 0.29 eV, 63% under CCSD(T)'s 0.78 (which uses the metal's measured sublimation), and optB88-vdW's is near it. So their growth, above all by the precursor alone, may be false or begin too cold. With no Hubbard U, rev-vdW-DF2 forms NiO from its elements with a static energy of -1.50 eV, 40% less in size than r²SCAN+rVV10's -2.51, so it may miss an oxide. The model doesn't let it, so any growth there may be false.", "rev-vdW-DF2": 0.0, "r²SCAN+rVV10": 0.0, "optB88-vdW": 0.0, "RPBE": 0.0}, {"member": "H2", "note": "The model keeps such atoms on top, for another dose to remove, so a real film may be less pure, or that solid. For this halide the functionals may err downhill. rev-vdW-DF2's enthalpy of NiCl2(g) → Ni(s) + Cl2(g) at 25 °C is 0.29 eV, 63% under CCSD(T)'s 0.78 (which uses the metal's measured sublimation), and optB88-vdW's is near it. So their growth, above all by the precursor alone, may be false or begin too cold. The model doesn't let it, so any growth there may be false.", "RPBE": 375.0}, {"member": "H2O", "note": "For this halide the functionals may err downhill. rev-vdW-DF2's enthalpy of NiCl2(g) → Ni(s) + Cl2(g) at 25 °C is 0.29 eV, 63% under CCSD(T)'s 0.78 (which uses the metal's measured sublimation), and optB88-vdW's is near it. So their growth, above all by the precursor alone, may be false or begin too cold. With no Hubbard U, rev-vdW-DF2 forms NiO from its elements with a static energy of -1.50 eV, 40% less in size than r²SCAN+rVV10's -2.51, so it may miss an oxide. The model doesn't let it, so any growth there may be false.", "rev-vdW-DF2": 0.0, "r²SCAN+rVV10": 0.0, "optB88-vdW": 0.0, "RPBE": 0.0}, {"member": "HCHO", "note": "The model keeps such atoms on top, for another dose to remove, so a real film may be less pure, or that solid. For this halide the functionals may err downhill. rev-vdW-DF2's enthalpy of NiCl2(g) → Ni(s) + Cl2(g) at 25 °C is 0.29 eV, 63% under CCSD(T)'s 0.78 (which uses the metal's measured sublimation), and optB88-vdW's is near it. So their growth, above all by the precursor alone, may be false or begin too cold. With no Hubbard U, rev-vdW-DF2 forms NiO from its elements with a static energy of -1.50 eV, 40% less in size than r²SCAN+rVV10's -2.51, so it may miss an oxide. The model doesn't let it, so any growth there may be false.", "r²SCAN+rVV10": 125.0, "RPBE": 175.0}, {"member": "HCOOH", "note": "With shared crowding, 75 K. The model keeps such atoms on top, for another dose to remove, so a real film may be less pure, or that solid. For this halide the functionals may err downhill. rev-vdW-DF2's enthalpy of NiCl2(g) → Ni(s) + Cl2(g) at 25 °C is 0.29 eV, 63% under CCSD(T)'s 0.78 (which uses the metal's measured sublimation), and optB88-vdW's is near it. So their growth, above all by the precursor alone, may be false or begin too cold. With no Hubbard U, rev-vdW-DF2 forms NiO from its elements with a static energy of -1.50 eV, 40% less in size than r²SCAN+rVV10's -2.51, so it may miss an oxide. The model doesn't let it, so any growth there may be false."}, {"member": "HI and then H2", "note": "The model keeps such atoms on top, for another dose to remove, so a real film may be less pure, or that solid. For this halide the functionals may err downhill. rev-vdW-DF2's enthalpy of NiCl2(g) → Ni(s) + Cl2(g) at 25 °C is 0.29 eV, 63% under CCSD(T)'s 0.78 (which uses the metal's measured sublimation), and optB88-vdW's is near it. So their growth, above all by the precursor alone, may be false or begin too cold. The model doesn't let it, so any growth there may be false.", "RPBE": 175.0}, {"member": "N2H4", "note": "With shared crowding, 125 K. The model keeps such atoms on top, for another dose to remove, so a real film may be less pure, or that solid. For this halide the functionals may err downhill. rev-vdW-DF2's enthalpy of NiCl2(g) → Ni(s) + Cl2(g) at 25 °C is 0.29 eV, 63% under CCSD(T)'s 0.78 (which uses the metal's measured sublimation), and optB88-vdW's is near it. So their growth, above all by the precursor alone, may be false or begin too cold. The model doesn't let it, so any growth there may be false. Near or below the simulated amounts of N*, DFT's layers rebuild the face or react, so their saturation is unsure, and a real face may go on reacting.", "r²SCAN+rVV10": 175.0, "RPBE": 125.0}, {"member": "NH3", "note": "With shared crowding, 0 K. The model keeps such atoms on top, for another dose to remove, so a real film may be less pure, or that solid. For this halide the functionals may err downhill. rev-vdW-DF2's enthalpy of NiCl2(g) → Ni(s) + Cl2(g) at 25 °C is 0.29 eV, 63% under CCSD(T)'s 0.78 (which uses the metal's measured sublimation), and optB88-vdW's is near it. So their growth, above all by the precursor alone, may be false or begin too cold. The model doesn't let it, so any growth there may be false. Near or below the simulated amounts of N*, DFT's layers rebuild the face or react, so their saturation is unsure, and a real face may go on reacting.", "r²SCAN+rVV10": 125.0}, {"member": "NH3 and then H2", "note": "The model keeps such atoms on top, for another dose to remove, so a real film may be less pure, or that solid. Its outcome depends on steps whose tops weren't found. For this halide the functionals may err downhill. rev-vdW-DF2's enthalpy of NiCl2(g) → Ni(s) + Cl2(g) at 25 °C is 0.29 eV, 63% under CCSD(T)'s 0.78 (which uses the metal's measured sublimation), and optB88-vdW's is near it. So their growth, above all by the precursor alone, may be false or begin too cold. The model doesn't let it, so any growth there may be false.", "RPBE": 375.0}, {"member": "O2", "note": "With O2 or O3 alone, all 12 checked published processes of Co, Cu, Ni and W gave oxides, which can't grow in these cycles, so the growth of metallic Ni is probably false. For this halide the functionals may err downhill. rev-vdW-DF2's enthalpy of NiCl2(g) → Ni(s) + Cl2(g) at 25 °C is 0.29 eV, 63% under CCSD(T)'s 0.78 (which uses the metal's measured sublimation), and optB88-vdW's is near it. So their growth, above all by the precursor alone, may be false or begin too cold. With no Hubbard U, rev-vdW-DF2 forms NiO from its elements with a static energy of -1.50 eV, 40% less in size than r²SCAN+rVV10's -2.51, so it may miss an oxide. NiO leaves as fast as its vapour pressure in the model allows at 550 to 650 °C in RPBE. That rate is an upper bound, and the pressure can be several powers of ten off, so any etching, onset or end of growth there is unsure. The model doesn't let it, so any growth there may be false. Near or below the simulated amounts of O*, DFT's layers rebuild the face or react, so their saturation is unsure, and a real face may go on reacting.", "rev-vdW-DF2": 0.0, "r²SCAN+rVV10": 0.0, "optB88-vdW": 0.0, "RPBE": 0.0}, {"member": "O2 and then CH3OH", "note": "For this halide the functionals may err downhill. rev-vdW-DF2's enthalpy of NiCl2(g) → Ni(s) + Cl2(g) at 25 °C is 0.29 eV, 63% under CCSD(T)'s 0.78 (which uses the metal's measured sublimation), and optB88-vdW's is near it. So their growth, above all by the precursor alone, may be false or begin too cold. With no Hubbard U, rev-vdW-DF2 forms NiO from its elements with a static energy of -1.50 eV, 40% less in size than r²SCAN+rVV10's -2.51, so it may miss an oxide. NiO leaves as fast as its vapour pressure in the model allows at 550 to 650 °C in RPBE. That rate is an upper bound, and the pressure can be several powers of ten off, so any etching, onset or end of growth there is unsure. The model doesn't let it, so any growth there may be false. Near or below the simulated amounts of O*, DFT's layers rebuild the face or react, so their saturation is unsure, and a real face may go on reacting.", "rev-vdW-DF2": 0.0, "r²SCAN+rVV10": 0.0, "optB88-vdW": 0.0, "RPBE": 0.0}, {"member": "O2 and then H2", "note": "The model keeps such atoms on top, for another dose to remove, so a real film may be less pure, or that solid. For this halide the functionals may err downhill. rev-vdW-DF2's enthalpy of NiCl2(g) → Ni(s) + Cl2(g) at 25 °C is 0.29 eV, 63% under CCSD(T)'s 0.78 (which uses the metal's measured sublimation), and optB88-vdW's is near it. So their growth, above all by the precursor alone, may be false or begin too cold. With no Hubbard U, rev-vdW-DF2 forms NiO from its elements with a static energy of -1.50 eV, 40% less in size than r²SCAN+rVV10's -2.51, so it may miss an oxide. NiO leaves as fast as its vapour pressure in the model allows at 550 to 650 °C in RPBE. That rate is an upper bound, and the pressure can be several powers of ten off, so any etching, onset or end of growth there is unsure. The model doesn't let it, so any growth there may be false."}, {"member": "O2 and then NH3", "note": "With shared crowding, 0 K. The model keeps such atoms on top, for another dose to remove, so a real film may be less pure, or that solid. For this halide the functionals may err downhill. rev-vdW-DF2's enthalpy of NiCl2(g) → Ni(s) + Cl2(g) at 25 °C is 0.29 eV, 63% under CCSD(T)'s 0.78 (which uses the metal's measured sublimation), and optB88-vdW's is near it. So their growth, above all by the precursor alone, may be false or begin too cold. With no Hubbard U, rev-vdW-DF2 forms NiO from its elements with a static energy of -1.50 eV, 40% less in size than r²SCAN+rVV10's -2.51, so it may miss an oxide. NiO leaves as fast as its vapour pressure in the model allows at 550 to 650 °C in RPBE. That rate is an upper bound, and the pressure can be several powers of ten off, so any etching, onset or end of growth there is unsure. The model doesn't let it, so any growth there may be false. Near or below the simulated amounts of N* and O*, DFT's layers rebuild the face or react, so their saturation is unsure, and a real face may go on reacting.", "RPBE": 0.0}, {"member": "Si2H6", "note": "With shared crowding, 0 K. The model keeps such atoms on top, for another dose to remove, so a real film may be less pure, or that solid. For this halide the functionals may err downhill. rev-vdW-DF2's enthalpy of NiCl2(g) → Ni(s) + Cl2(g) at 25 °C is 0.29 eV, 63% under CCSD(T)'s 0.78 (which uses the metal's measured sublimation), and optB88-vdW's is near it. So their growth, above all by the precursor alone, may be false or begin too cold. The model doesn't let it, so any growth there may be false."}, {"member": "SiH(CH3)3", "note": "For this halide the functionals may err downhill. rev-vdW-DF2's enthalpy of NiCl2(g) → Ni(s) + Cl2(g) at 25 °C is 0.29 eV, 63% under CCSD(T)'s 0.78 (which uses the metal's measured sublimation), and optB88-vdW's is near it. So their growth, above all by the precursor alone, may be false or begin too cold. The model doesn't let it, so any growth there may be false. Such swings need the model's uniform layer, and may not be real.", "rev-vdW-DF2": 0.0, "r²SCAN+rVV10": 0.0, "optB88-vdW": 0.0, "RPBE": 0.0}, {"member": "SiH4", "note": "With shared crowding, 0 K. The model keeps such atoms on top, for another dose to remove, so a real film may be less pure, or that solid. For this halide the functionals may err downhill. rev-vdW-DF2's enthalpy of NiCl2(g) → Ni(s) + Cl2(g) at 25 °C is 0.29 eV, 63% under CCSD(T)'s 0.78 (which uses the metal's measured sublimation), and optB88-vdW's is near it. So their growth, above all by the precursor alone, may be false or begin too cold. The model doesn't let it, so any growth there may be false. It may be saturated, since one layer of Si or B can reduce about 40.", "optB88-vdW": 125.0}, {"member": "Zn(C2H5)2", "note": "With shared crowding, 50 K. At 175 °C rev-vdW-DF2 favours solid C after Zn(C2H5)2, by 1.04 eV an atom. The model keeps such atoms on top, for another dose to remove, so a real film may be less pure, or that solid. For this halide the functionals may err downhill. rev-vdW-DF2's enthalpy of NiCl2(g) → Ni(s) + Cl2(g) at 25 °C is 0.29 eV, 63% under CCSD(T)'s 0.78 (which uses the metal's measured sublimation), and optB88-vdW's is near it. So their growth, above all by the precursor alone, may be false or begin too cold. That rate is an upper bound, and the pressure can be several powers of ten off, so any etching, onset or end of growth there is unsure. The model doesn't let it, so any growth there may be false. It may be saturated, since one layer of Zn can reduce about 45 of a monohalide. Growth counts as self-limited at 175 to 350 °C in rev-vdW-DF2, though it's unlimited at a lower temperature. Only thresholds tell the two apart, so it may still rise in step with the dose. At 50 °C in rev-vdW-DF2 the cycles don't settle, but swing, and their mean is given. Such swings need the model's uniform layer, and may not be real.", "rev-vdW-DF2": 25.0, "r²SCAN+rVV10": 0.0, "optB88-vdW": 0.0}, {"member": "chd", "note": "With shared crowding, 25 K. For this halide the functionals may err downhill. rev-vdW-DF2's enthalpy of NiCl2(g) → Ni(s) + Cl2(g) at 25 °C is 0.29 eV, 63% under CCSD(T)'s 0.78 (which uses the metal's measured sublimation), and optB88-vdW's is near it. So their growth, above all by the precursor alone, may be false or begin too cold. The model doesn't let it, so any growth there may be false. Whether the film grows up to 400 °C in rev-vdW-DF2 is reversed if a metal atom can join or leave the film with one halogen, as at a kink.", "rev-vdW-DF2": 50.0, "r²SCAN+rVV10": 0.0, "optB88-vdW": 25.0, "RPBE": 125.0}]}]}